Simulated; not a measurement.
{"material": "P6₃/mmc Ta₂AlC(0001) on P4/mmm TiAl(101)", "family": "joints between two conductors", "design": {"substrate": "TiAl", "film": "Ta2AlC", "fit": 1}, "method": "One abrupt interface between two stoichiometric slabs in vacuum, at 0 K, with the film strained to the substrate. Indices are on the axes of each space group's standard setting. Each crystal was relaxed beforehand in r²SCAN+rVV10 in VASP. The learned potential PET-MAD ranked its faces and endings, and with D3 chose the arrangement, and but for magnetic metals and some other magnets set the film's thinning and inner displacements and each slab's far face, which DFT holds as they are. r²SCAN+rVV10 in our DFT code (PAW, 480 eV, dipole correction) relaxed up to 6 Å on each side of the interface, and the same atoms of each slab alone, for up to three pairs of endings. The values are those of the pair with the highest work of separation less the cost of its two cuts, which is the potential's less what the bare slabs gain in DFT.", "check_against_measurements": {"summary": "The works were compared with published values for 30 pairs. The 6 pairs of solid elements, whose values rest on estimated surface energies, were 0.27 J/m² off (root mean square), but the 24 of a metal on a carbide, nitride or boride, mostly measured as liquid drops and then raised by 28% (the median by which the solid metals' calculated surface energies exceed their liquids' measured surface tensions), were 1.3 J/m² too high on average, and their differences hardly beat predicting none (1.15 against 1.26 J/m²). The work functions of 41 faces, nearly all of elements, were 0.31 eV off, and 0.11 eV too low on average. Works between other compounds, and the distance, are unchecked. About a fifth of the library was added after this comparison: most of its magnets, ordered alloys and semimetals, every crystal of over 24 atoms, and those with Pr, Nd or a noble gas.", "properties": {"work of separation": {"bar": "missed, with an error in a change of 1.18 J/m², against a bar of 0.45 and 1.44 for predicting no change", "least_change_taken_as_resolved": "1.45 J/m²"}, "contact potential": {"bar": "missed, with an error in a change of 0.41 eV, against a bar of 0.30 and 0.82 for predicting no change", "least_change_taken_as_resolved": "0.45 eV"}}}, "warnings": ["Nothing tests how far the two crystals would react in time, or whether this interface could be grown. Other faces, endings or oxygen contents can give very different values."], "substrate": {"formula": "TiAl", "space_group": "P4/mmm", "lattice_lengths_A": [2.806, 2.806, 4.061], "face": "(101)", "cells_in_the_ending": 1, "outer_planes_before_relaxing": "TiAl, TiAl at 2.3 Å", "on_the_relaxed_bare_face": "each element's outermost atom lies at a depth of 0.0 Å for Al and 0.1 Å for Ti", "bare_work_function_eV": 4.4}, "film": {"formula": "Ta2AlC", "space_group": "P6_3/mmc", "lattice_lengths_A": [3.068, 3.068, 13.912], "face": "(0001)", "cells_in_the_ending": 1, "outer_planes_before_relaxing": "Ta, C at 1.3 Å, Ta at 2.5 Å", "on_the_relaxed_bare_face": "each element's outermost atom lies at a depth of 0.0 Å for Ta, 1.1 Å for C and 4.6 Å for Al", "note": "The lattice lengths are the unstrained crystal's, and the bare levels the strained film's.", "bare_work_function_eV": 5.05}, "fit": "13 cells of Ta₂AlC(0001) on 8 of TiAl(101), with [2-750] along [010], in 110.8 Å² and 184 atoms; the film is strained by +3.1% and +1.5% in the plane and −1.7% along its normal", "values": {"work_of_separation_J_per_m2": 4.57, "shortest_distance_across_A": 2.65, "contact_potential_eV": 0.65}, "standard_errors": {}, "definitions": {"work_of_separation_J_per_m2": "The energy to part the interface into two relaxed slabs, with the film still strained.", "shortest_distance_across_A": "The shortest distance between an atom of the substrate and one of the film.", "contact_potential_eV": "The film's work function less the substrate's, on the bare faces that join."}, "search": ["the learned potential PET-MAD, with D3's dispersion, relaxed 32 placings of 2 pairs of endings, and has a work of separation of 4.87 J/m² for this one", "TiAl ends, before relaxing and in one cell of its face, in TiAl, TiAl at 2.3 Å", "Ta₂AlC ends, before relaxing and in one cell of its face, in Ta, C at 1.3 Å, Ta at 2.5 Å", "TiAl's (101) is (111) on the fcc-like axes that are often used for it"], "other_endings": [], "bonding": "shortest distance across 2.65 Å (Ta–Ti, the film's atom first); contacts within 1.17 times their covalent radii and 0.7 Å of both atoms' shortest: Ta–Ti 15.3 per nm² at 2.65–3.35 Å, Ta–Al 18.0 per nm² at 2.66–3.36 Å", "structure": {"cell_A": [[-11.225, 0.0, 0.0], [-5.612, -9.873, 0.0], [0.0, 0.0, 38.4]], "symbols": "Ti Al Ti Al Ti Al Ti Al Ti Al Ti Al Ti Al Ti Al Ti Al Ti Al Ti Al Ti Al Ti Al Ti Al Ti Al Ti Al Ti Al Ti Al Ti Al Ti Al Ti Al Ti Al Ti Al Ti Al Ti Al Ti Al Ti Al Ti Al Ti Al Ti Al Ti Al Ti Al Ti Al Ti Al Ti Al Ti Al Ti Al Ti Al Ti Al Ti Al Al Ta C Ta Al Ta C Ta Al Ta C Ta Al Ta C Ta Al Ta C Ta Al Ta C Ta Al Ta C Ta Al Ta C Ta Al Ta C Ta Al Ta C Ta Al Ta C Ta Al Ta C Ta Al Ta C Ta Al Ta C Ta Al Ta C Ta Al Ta C Ta Al Ta C Ta Al Ta C Ta Al Ta C Ta Al Ta C Ta Al Ta C Ta Al Ta C Ta Al Ta C Ta Al Ta C Ta Al Ta C Ta Al Ta C Ta", "substrate_atoms": 80, "positions_from_the_learned_potential_A": [[-11.23, -1.43, 7.74], [-9.82, -3.88, 7.61], [-11.23, -4.78, 10.02], [-9.82, -2.31, 9.99], [-11.22, -3.19, 12.3], [-9.82, -0.72, 12.3], [-11.19, -1.66, 14.62], [-9.8, -4.12, 14.61], [-11.3, -4.88, 16.88], [-9.66, -2.63, 16.9], [-8.42, -1.43, 7.74], [-7.02, -3.88, 7.61], [-8.42, -4.78, 10.02], [-7.01, -2.31, 9.99], [-8.42, -3.19, 12.3], [-7.02, -0.72, 12.3], [-8.39, -1.64, 14.55], [-6.98, -4.08, 14.59], [-8.25, -4.93, 16.9], [-6.76, -2.42, 16.8], [-14.03, -6.37, 7.74], [-12.63, -8.82, 7.61], [-14.03, -9.72, 10.02], [-12.63, -7.25, 9.99], [-14.03, -8.13, 12.3], [-12.63, -5.66, 12.3], [-14.1, -6.53, 14.59], [-12.67, -8.99, 14.54], [-8.43, -0.26, 16.71], [-12.92, -7.46, 16.88], [-5.61, -1.43, 7.74], [-4.21, -3.88, 7.61], [-5.61, -4.78, 10.02], [-4.21, -2.31, 9.99], [-5.61, -3.19, 12.3], [-4.21, -0.72, 12.3], [-5.57, -1.55, 14.58], [-4.21, -4.04, 14.61], [-5.48, -4.93, 16.94], [-4.14, -2.25, 16.99], [-11.23, -6.37, 7.74], [-9.82, -8.82, 7.61], [-11.23, -9.72, 10.02], [-9.82, -7.25, 9.99], [-11.22, -8.13, 12.3], [-9.82, -5.66, 12.3], [-11.28, -6.55, 14.62], [-9.81, -8.98, 14.56], [-11.29, -9.61, 16.75], [-9.94, -7.19, 16.99], [-2.81, -1.43, 7.74], [-12.63, -3.88, 7.61], [-2.81, -4.78, 10.02], [-1.4, -2.31, 9.99], [-2.81, -3.19, 12.3], [-1.4, -0.72, 12.3], [-2.76, -1.58, 14.63], [-12.65, -4.08, 14.6], [-2.84, -4.95, 16.92], [-12.62, -2.48, 17.02], [-8.42, -6.37, 7.74], [-7.02, -8.82, 7.61], [-8.42, -9.72, 10.02], [-7.01, -7.25, 9.99], [-8.42, -8.13, 12.3], [-7.02, -5.66, 12.3], [-8.43, -6.56, 14.62], [-7.0, -9.02, 14.61], [-8.5, -9.72, 16.88], [-7.03, -7.4, 17.03], [-5.61, -6.37, 7.74], [-15.44, -8.82, 7.61], [-5.61, -9.72, 10.02], [-4.21, -7.25, 9.99], [-5.61, -8.13, 12.3], [-4.21, -5.66, 12.3], [-5.64, -6.54, 14.61], [-15.46, -9.03, 14.58], [-11.26, -0.18, 16.86], [-4.33, -7.6, 16.95], [-13.21, -5.99, 30.79], [-12.78, -4.22, 28.59], [-3.29, -4.73, 27.37], [-13.22, -6.0, 26.14], [-12.79, -4.23, 23.94], [-13.2, -6.01, 21.76], [-3.27, -4.72, 20.59], [-12.76, -4.21, 19.32], [-12.35, -9.03, 30.79], [-11.92, -7.26, 28.59], [-13.65, -7.77, 27.37], [-12.36, -9.04, 26.14], [-11.93, -7.27, 23.94], [-12.34, -9.04, 21.72], [-13.6, -7.73, 20.5], [-11.82, -7.24, 19.31], [-5.87, -2.19, 30.79], [-5.45, -0.43, 28.59], [-7.17, -0.93, 27.37], [-5.88, -2.2, 26.14], [-5.45, -0.43, 23.94], [-5.91, -2.19, 21.73], [-7.21, -0.92, 20.44], [-5.42, -0.54, 19.28], [-10.19, -6.75, 30.79], [-9.76, -4.98, 28.59], [-11.49, -5.49, 27.37], [-10.2, -6.76, 26.14], [-9.77, -4.99, 23.94], [-10.19, -6.79, 21.74], [-11.47, -5.48, 20.55], [-9.77, -4.98, 19.25], [-9.33, -9.79, 30.79], [-8.9, -8.02, 28.59], [-10.63, -8.53, 27.37], [-9.34, -9.8, 26.14], [-8.91, -8.03, 23.94], [-9.33, -9.8, 21.75], [-10.6, -8.58, 20.48], [-8.86, -8.05, 19.27], [-2.85, -2.95, 30.79], [-2.42, -1.18, 28.59], [-4.15, -1.69, 27.37], [-2.86, -2.96, 26.14], [-2.43, -1.19, 23.94], [-2.86, -2.94, 21.76], [-4.15, -1.72, 20.54], [-2.42, -1.19, 19.3], [-7.17, -7.51, 30.79], [-6.74, -5.74, 28.59], [-8.47, -6.25, 27.37], [-7.18, -7.52, 26.14], [-6.75, -5.75, 23.94], [-7.16, -7.52, 21.76], [-8.48, -6.26, 20.53], [-6.76, -5.73, 19.33], [-0.69, -0.67, 30.79], [-5.88, -8.78, 28.59], [-7.61, -9.29, 27.37], [-0.7, -0.68, 26.14], [-5.88, -8.79, 23.94], [-0.67, -0.66, 21.75], [-7.59, -9.3, 20.52], [-5.88, -8.73, 19.26], [-11.05, -3.71, 30.79], [-10.63, -1.94, 28.59], [-12.35, -2.45, 27.37], [-11.06, -3.72, 26.14], [-10.63, -1.95, 23.94], [-11.05, -3.7, 21.74], [-12.35, -2.43, 20.55], [-10.68, -1.88, 19.28], [-15.37, -8.27, 30.79], [-3.72, -6.5, 28.59], [-5.45, -7.01, 27.37], [-15.38, -8.28, 26.14], [-3.73, -6.51, 23.94], [-15.36, -8.25, 21.74], [-5.44, -6.99, 20.53], [-3.7, -6.43, 19.34], [-8.89, -1.43, 30.79], [-14.08, -9.54, 28.59], [-10.2, -0.17, 27.37], [-8.9, -1.44, 26.14], [-14.09, -9.55, 23.94], [-8.9, -1.41, 21.72], [-10.18, -0.13, 20.49], [-14.08, -9.42, 19.25], [-8.03, -4.47, 30.79], [-7.6, -2.7, 28.59], [-9.33, -3.21, 27.37], [-8.04, -4.48, 26.14], [-7.61, -2.71, 23.94], [-8.07, -4.47, 21.74], [-9.36, -3.18, 20.5], [-7.67, -2.74, 19.26], [-5.01, -5.23, 30.79], [-4.58, -3.46, 28.59], [-6.31, -3.97, 27.37], [-5.02, -5.24, 26.14], [-4.59, -3.47, 23.94], [-5.04, -5.23, 21.77], [-6.34, -3.96, 20.53], [-4.59, -3.54, 19.34]], "relaxed_positions_A": [[-11.23, -1.43, 7.74], [-9.82, -3.88, 7.61], [-11.23, -4.78, 10.02], [-9.82, -2.31, 9.99], [-11.22, -3.19, 12.3], [-9.82, -0.72, 12.3], [-11.2, -1.69, 14.64], [-9.8, -4.13, 14.62], [-11.29, -4.88, 16.9], [-9.67, -2.62, 16.92], [-8.42, -1.43, 7.74], [-7.02, -3.88, 7.61], [-8.42, -4.78, 10.02], [-7.01, -2.31, 9.99], [-8.42, -3.19, 12.3], [-7.02, -0.72, 12.3], [-8.38, -1.65, 14.56], [-6.96, -4.08, 14.61], [-8.23, -4.92, 16.95], [-6.74, -2.45, 16.84], [-14.03, -6.37, 7.74], [-12.63, -8.82, 7.61], [-14.03, -9.72, 10.02], [-12.63, -7.25, 9.99], [-14.03, -8.13, 12.3], [-12.63, -5.66, 12.3], [-14.1, -6.55, 14.59], [-12.67, -9.01, 14.56], [-8.4, -0.28, 16.76], [-12.89, -7.45, 16.88], [-5.61, -1.43, 7.74], [-4.21, -3.88, 7.61], [-5.61, -4.78, 10.02], [-4.21, -2.31, 9.99], [-5.61, -3.19, 12.3], [-4.21, -0.72, 12.3], [-5.57, -1.56, 14.59], [-4.2, -4.04, 14.63], [-5.48, -4.95, 16.97], [-4.14, -2.28, 17.0], [-11.23, -6.37, 7.74], [-9.82, -8.82, 7.61], [-11.23, -9.72, 10.02], [-9.82, -7.25, 9.99], [-11.22, -8.13, 12.3], [-9.82, -5.66, 12.3], [-11.27, -6.58, 14.63], [-9.81, -8.99, 14.57], [-11.28, -9.62, 16.78], [-9.93, -7.19, 17.02], [-2.81, -1.43, 7.74], [-12.63, -3.88, 7.61], [-2.81, -4.78, 10.02], [-1.4, -2.31, 9.99], [-2.81, -3.19, 12.3], [-1.4, -0.72, 12.3], [-2.77, -1.6, 14.63], [-12.65, -4.09, 14.61], [-2.83, -5.0, 16.96], [-12.64, -2.49, 17.04], [-8.42, -6.37, 7.74], [-7.02, -8.82, 7.61], [-8.42, -9.72, 10.02], [-7.01, -7.25, 9.99], [-8.42, -8.13, 12.3], [-7.02, -5.66, 12.3], [-8.42, -6.59, 14.65], [-7.0, -9.03, 14.63], [-8.51, -9.71, 16.89], [-7.04, -7.4, 17.07], [-5.61, -6.37, 7.74], [-15.44, -8.82, 7.61], [-5.61, -9.72, 10.02], [-4.21, -7.25, 9.99], [-5.61, -8.13, 12.3], [-4.21, -5.66, 12.3], [-5.64, -6.55, 14.62], [-15.46, -9.06, 14.61], [-11.28, -0.18, 16.9], [-4.32, -7.61, 16.99], [-13.22, -5.99, 30.83], [-12.79, -4.22, 28.64], [-3.3, -4.73, 27.42], [-13.23, -5.99, 26.19], [-12.8, -4.23, 23.99], [-13.22, -6.0, 21.8], [-3.29, -4.71, 20.62], [-12.77, -4.2, 19.37], [-12.36, -9.02, 30.83], [-11.93, -7.26, 28.64], [-13.66, -7.76, 27.42], [-12.37, -9.03, 26.19], [-11.94, -7.26, 23.99], [-12.36, -9.04, 21.77], [-13.62, -7.73, 20.54], [-11.84, -7.22, 19.34], [-5.88, -2.19, 30.83], [-5.46, -0.42, 28.64], [-7.18, -0.93, 27.42], [-5.89, -2.2, 26.19], [-5.46, -0.43, 23.99], [-5.92, -2.19, 21.79], [-7.21, -0.92, 20.5], [-5.42, -0.51, 19.33], [-10.2, -6.75, 30.83], [-9.77, -4.98, 28.64], [-11.5, -5.49, 27.42], [-10.21, -6.75, 26.19], [-9.78, -4.99, 23.99], [-10.2, -6.78, 21.79], [-11.49, -5.47, 20.59], [-9.77, -4.99, 19.3], [-9.34, -9.78, 30.83], [-8.91, -8.02, 28.64], [-10.64, -8.52, 27.42], [-9.35, -9.79, 26.19], [-8.92, -8.02, 23.99], [-9.34, -9.8, 21.79], [-10.61, -8.57, 20.53], [-8.86, -8.04, 19.33], [-2.86, -2.95, 30.83], [-2.43, -1.18, 28.64], [-4.16, -1.69, 27.42], [-2.87, -2.96, 26.19], [-2.44, -1.19, 23.99], [-2.87, -2.95, 21.8], [-4.16, -1.71, 20.58], [-2.42, -1.2, 19.34], [-7.18, -7.51, 30.83], [-6.75, -5.74, 28.64], [-8.48, -6.25, 27.42], [-7.19, -7.51, 26.19], [-6.76, -5.74, 23.99], [-7.18, -7.52, 21.81], [-8.49, -6.26, 20.58], [-6.78, -5.73, 19.38], [-0.7, -0.67, 30.83], [-5.89, -8.78, 28.64], [-7.62, -9.28, 27.42], [-0.71, -0.68, 26.19], [-5.9, -8.78, 23.99], [-0.69, -0.67, 21.78], [-7.6, -9.29, 20.56], [-5.88, -8.72, 19.31], [-11.06, -3.71, 30.83], [-10.64, -1.94, 28.64], [-12.36, -2.45, 27.42], [-11.07, -3.72, 26.19], [-10.64, -1.95, 23.99], [-11.07, -3.71, 21.79], [-12.36, -2.44, 20.59], [-10.67, -1.89, 19.32], [-15.38, -8.26, 30.83], [-3.73, -6.5, 28.64], [-5.46, -7.0, 27.42], [-15.39, -8.27, 26.19], [-3.74, -6.5, 23.99], [-15.37, -8.27, 21.79], [-5.45, -6.98, 20.59], [-3.72, -6.42, 19.38], [-8.9, -1.43, 30.83], [-14.09, -9.54, 28.64], [-10.21, -0.17, 27.42], [-8.91, -1.44, 26.19], [-14.1, -9.54, 23.99], [-8.91, -1.42, 21.77], [-10.2, -0.13, 20.53], [-14.09, -9.43, 19.31], [-8.04, -4.47, 30.83], [-7.61, -2.7, 28.64], [-9.34, -3.21, 27.42], [-8.05, -4.48, 26.19], [-7.62, -2.71, 23.99], [-8.08, -4.47, 21.79], [-9.37, -3.19, 20.54], [-7.68, -2.73, 19.31], [-5.02, -5.23, 30.83], [-4.59, -3.46, 28.64], [-6.32, -3.97, 27.42], [-5.03, -5.24, 26.19], [-4.6, -3.47, 23.99], [-5.05, -5.23, 21.82], [-6.35, -3.95, 20.57], [-4.6, -3.51, 19.38]], "largest_force_eV_per_A": 0.017}, "run_times": ["structure search with the learned potential PET-MAD and D3 (184 atoms): 326 s on 16 vCPUs (AMD EPYC).", "r²SCAN+rVV10 relaxation of a slab in our DFT code, 3 runs (80 to 184 atoms): 82 to 333 s each on 16 vCPUs (AMD EPYC, Intel Xeon).", "r²SCAN+rVV10 single point of a slab in our DFT code (184 atoms): 504 s on 60 vCPUs (Intel Xeon).", "r²SCAN+rVV10 single point of a slab in our DFT code, 2 runs (80 to 104 atoms): 43 to 107 s each on 16 vCPUs (AMD EPYC)."]}